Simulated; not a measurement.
{"fragment": "CHCHCHCC", "formula": "C5H3", "covered_by": "Si*, 18 in the cell, or 16.1 a nm²", "face": "CoSi₂(111)", "about": "Part of a network of reactions for the thermal atomic layer deposition of CoSi2 on itself. The slab was cut from the crystal at rev-vdW-DF2's lattice (a = 5.349 Å), and is 10.7 Å thick, with its lowest 50% of atoms held and Si outermost. In rev-vdW-DF2 it had the lowest surface energy of 18 endings of 9 low-index faces that aren't polar, each in its smallest cell, at chemical potentials midway between those of the film's equilibria with its two neighbouring solids. In rev-vdW-DF2's tests of this slab with Cl, CO and an adatom, a finer k-mesh than the energies' moved an energy of adsorption by up to 0.02 eV (1.6%), a wider cell (where the site was the same) by 0.01 eV (1.2%), and more held layers by 0.09 eV (7.5%), where the percentages are of those energies' mean size.", "method": "Plane-wave PAW DFT in our DFT code. rev-vdW-DF2 made the structures and vibrations, from starts that learned potentials proposed, and r²SCAN+rVV10, optB88-vdW and RPBE are single points on those structures. optB88-vdW is close kin to rev-vdW-DF2, so their agreement shows little. RPBE has no dispersion, so it binds large fragments too weakly, to the slab and to each other. A star marks what is adsorbed. Energies are electronic, with no zero-point energy unless they say so. PET-MAD ran with D3 dispersion. The slab is Co36Si72, with its lowest 54 atoms held, in a cell of 1.12 nm² by 30 Å, with a dipole correction. Its k-mesh is 2×2 shifted for structures and 3×3 shifted for energies, which are extrapolated from a Gaussian smearing of 0.2 eV. Each energy had a search for lower electronic states. rev-vdW-DF2's also tested for a magnet, and the other methods have spin only where it found one. In a bond or a structure the slab's atoms are marked (s) and the layer's (l), and z is from the slab's highest atom under the layer alone. Atoms count as bonded within 1.22 times the sum of their covalent radii plus 0.1 Å, and hollows of different stacking aren't told apart. Wavenumbers are with the slab held still, so by the reduced mass the stretch of a bond to one of its atoms is too low, by up to about half where that atom is much the lighter. The layer is held still too, so the stretch of a heavy atom's bond to one of its light atoms can be several times too low. The layer serves as the surface. Its atoms stay near their places in the lowest arrangement found in which all touch the slab, and none of the slab's moves by over about 1.8 Å. Each energy is taken against that layer alone. Whatever the equation names is added to the whole layer. Whether such a layer would form, or last at a process's temperature, isn't tested here.", "the_layer_alone_in_rev-vdW-DF2": {"copies_by_their_bonds": {"Si to 1 Si": 9, "Si to 1 Co and 3 Si": 9}, "contacts_of_bonding_length_between_copies": {"Si–Si": 27}}, "known_errors": ["Against 9 binding energies of H, O and small molecules on Ru, Rh and Ir, derived from measurements, the mean absolute error was 0.33 eV (29% of the mean size) in rev-vdW-DF2, 0.49 (43%) in r²SCAN+rVV10, 0.33 (29%) in optB88-vdW and 0.29 (25%) in RPBE. In rev-vdW-DF2, all of them were too strong. RPBE's error is mostly that of NH₃ and two alkanes, which it binds too weakly or not at all. In rev-vdW-DF2, 7 differences between them of over 0.2 eV (0.61 on average) were 25% off, and 100% had the right sign. So rev-vdW-DF2 missed our pass mark (0.2 eV and 25%, with differences under 50% off and 85% right in sign). Trends between faces are barely tested. No measured case had a halogen, a precursor or a large ligand, or was on Mo or a compound.", "That check is of clean faces. Among spectators only two values were checked, water's binding among O on Ru and CO's barrier to burning among O on Rh (with 0.44 of a layer, against the measured 0.5), and the mean absolute error was 0.18 eV (20% of the mean size) in rev-vdW-DF2, 0.33 (37%) in r²SCAN+rVV10, 0.18 (21%) in optB88-vdW and 0.27 (30%) in RPBE. These are too few for a pass.", "A lower arrangement may exist. A fragment that is no step's reactant has seldom had such a start.", "Of 161 random states and tops on covered faces, a search twice as long from another seed found one lower by over 0.1 eV for 29 (18%), by 1.12 eV at most, and only a higher one for 25. It found one for 1 of the 2 that had none.", "In 14 random cases with no spin in the narrower cells, VASP's r²SCAN+rVV10 gave the saddles' heights over their two ends within 0.008 eV of this program's on average (1.0% of their mean size), and 0.04 eV at worst."], "search": "The learned potential PET-MAD relaxed 112 starts, and then 96 changes to the lowest. Another learned potential relaxed the lowest again, with more starts. DFT relaxed 5 of the proposed structures.", "reaction": "5 CH4(g) → CHCHCHCC* + 8.5 H2(g)", "its_energy_eV": {"covered": {"rev-vdW-DF2": 7.38, "r²SCAN+rVV10": 8.02, "optB88-vdW": 7.31, "RPBE": 8.91, "range": "1.60 eV, 20% of their mean size (0.71 eV without RPBE)", "signs": "agree"}, "clean": {"rev-vdW-DF2": 6.74, "r²SCAN+rVV10": 7.34, "optB88-vdW": 6.73, "RPBE": 8.18}}, "rise_from_the_clean_face_eV": {"rev-vdW-DF2": 0.64, "r²SCAN+rVV10": 0.68, "optB88-vdW": 0.58, "RPBE": 0.73, "range": "0.15 eV, 23% of their mean size (0.10 eV without RPBE)", "signs": "agree"}, "in_rev-vdW-DF2": {"bonded": "C to 2 Si; C to 1 Si (×3)", "bonded_on_the_clean_face": "C to 1 Co and 1 Si (×3)", "bonds_to_the_slab_Å": {"C1–Si(l)": [1.82, 1.85], "C2–Si(l)": [1.92], "C3–Si(l)": [2.1], "C7–Si(l)": [1.86]}, "own_bonds_Å": {"C1–C2": 1.37, "C2–C3": 1.49, "C3–H4": 1.1, "C3–C5": 1.49, "C5–H6": 1.1, "C5–C7": 1.36, "C7–H8": 1.09}, "bader_charge_e": -3.07, "bader_charges_e": {"C1": -1.4, "C2": -0.65, "C3": -0.38, "H4": 0.04, "C5": -0.02, "H6": 0.03, "C7": -0.72, "H8": 0.04}, "work_function_eV": {"the_layer_alone": 5.13, "with_it": 4.52}, "structure_Å": "C1 0.00 0.00 2.80; C2 -0.97 -0.72 3.45; C3 -0.62 -1.95 4.22; H4 -1.44 -2.35 4.84; C5 0.68 -1.94 4.94; H6 0.69 -2.52 5.87; C7 1.82 -1.31 4.55; H8 2.71 -1.38 5.18; Si(l) 1.76 -0.47 2.88; Si(l) -0.73 1.11 1.51; Si(l) -2.55 -0.28 2.47; Si(l) -0.54 -3.26 2.57"}, "run_times": ["a search for a fragment's layers with the learned potential PET-MAD (134 atoms): 4,875 s on 16 vCPUs (AMD EPYC).", "anneals by molecular dynamics, and relaxations with a learned potential, and not DFT (126 atoms): 145 s on one shared H100.", "relaxations with a learned potential, and not DFT, 2 runs (126 to 134 atoms): 2 to 28 s each on one shared H100.", "rev-vdW-DF2 relaxation of a slab in our DFT code, 8 runs (126 to 134 atoms): 55 to 267 s each on 16 vCPUs (AMD EPYC, Intel Xeon).", "rev-vdW-DF2 single point on a slab in our DFT code, with a search for lower electronic states, 5 runs (126 to 134 atoms): 33 to 620 s each on 16 vCPUs (AMD EPYC).", "a search for a fragment's poses with the learned potential PET-MAD (134 atoms): 2,187 s on 16 vCPUs (Intel Xeon).", "r²SCAN+rVV10 single point on a slab in our DFT code, with a search for lower electronic states, 2 runs (126 to 134 atoms): 220 to 624 s each on 16 vCPUs (AMD EPYC, Intel Xeon).", "optB88-vdW single point on a slab in our DFT code, with a search for lower electronic states, 2 runs (126 to 134 atoms): 64 to 90 s each on 16 vCPUs (AMD EPYC).", "RPBE single point on a slab in our DFT code, with a search for lower electronic states, 2 runs (126 to 134 atoms): 60 to 84 s each on 16 vCPUs (AMD EPYC, Intel Xeon).", "rev-vdW-DF2 force constants of an adsorbate by finite differences in our DFT code, 2 runs (134 atoms): 369 to 532 s each on 16 vCPUs (AMD EPYC)."]}